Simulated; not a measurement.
{"property": "binding energies and charge levels of a defect pair", "host": "β-Si₃N₄", "formula": "Si3N4", "space_group": "P6_3/m", "defect": "Ge on a site of Si next to Mg on a site of Si", "symbol": "Ge_Si–Mg_Si", "method": "The defects' values and the gaps are calculated by DFT, and not measured. The main ones are the hybrid HSE06's, with PBE0's and r²SCAN's beside them where those were obtained. The program is the DFT code (and for some runs version 0.2.0), a plane-wave PAW code, at 420 eV, with one mean-value k-point in each supercell. In every functional the cell is held at r²SCAN's lattice, and the host's sites and the distances between them are r²SCAN's. At each charge r²SCAN relaxed many starts in the small cell (sites, bonds made or broken, spins and random moves), and the best of those in the main cell. HSE06 then relaxed the best few at the charges that might be stable, with further starts where a carrier might settle on one atom. PBE0, whose gap is wider, relaxed HSE06's lowest states again. Charged cells have Kumagai and Oba's correction (Phys. Rev. B 89, 195205), by our own code, with the static permittivity. Band edges are the perfect crystal's in the same functional, a hybrid's from a coarse mesh plus r²SCAN's change to a fine one, and they aren't shifted to the measured gap. As a check of the size, r²SCAN's lowest structures were relaxed again in the large cell. There is no spin–orbit coupling, dispersion term or vibrational energy. Each run's spin is collinear and fixed. Open shells with no net spin were tried only on dangling bonds in a covalent crystal, or where some moments had turned over by themselves. Holes on separate anions were mostly tried only with parallel spins, so their net spin is undecided.", "known_error": "Against 60 measured levels of pairs, most of them in Si and none a deep one in an oxide, this method's HSE06 missed by 0.09 eV on average and by at most 0.42, so close levels or spins may be in the wrong order, and 14 of the 60 came out metastable or at or beyond a band's edge. Against 18 measured binding energies HSE06 missed by 0.21 eV on average and by at most 0.74, nearly always binding too strongly. Other functionals' values weren't checked against measurements. Levels in wide-gap oxides and nitrides are probably less sure, since they move with the share of exact exchange. The large cell moved about 95% of r²SCAN's levels and bindings by 0.09 eV or less, though it tends to move a layered host's further. Searching 61 defects again, with three times the random moves, found a lower state in HSE06 for 5 of them, by 0.2 to 0.5 eV, and at 7 of 183 stable charges.", "definitions": "The two parts are nearest neighbours of their kinds of site, except where an atom has left its site and joins them, and an interstitial lies beside its partner or on an atom beside it. A binding energy is the separate parts' energy less the pair's, so it's positive where they attract. At a fixed charge the parts share it in the cheapest way that their counted states allow, which may leave a hole (h⁺) or an electron (e⁻) to the crystal. At a given Fermi level each has its own stable charge, and electrons come and go at that level. A neutral defect is the lowest of its neutral state and its charged ones with their carriers given to the crystal, at the band's edge or self-trapped. Each charge has the lowest sites, shape and spin that were found for it, so a level may join states on unlike sites. Levels are thermodynamic. Stable charges, structures and unlabelled values are HSE06's. A level at or just beyond an edge is of a localised state, and may lie inside the real gap, above all where HSE06's is too narrow. Another functional's values are for the same charges, from its own valence band, and may lie outside its own gap. They're left out where no such state was obtained in it, or its lowest isn't counted. A state isn't counted if a carrier has over 30% of its weight spread on the far half of the atoms, so shallow, hydrogen-like levels are missing, and such a donor or acceptor shows as charged across the gap. Nor is one in which the host breaks down at an extreme charge, by joining its anions with more holes than the parts bring or by further atoms leaving their sites, though most that have a milder charge's shape do count, as do most pairs with v_O at +2. Such states weren't searched in full. A state's energy is its cell's less the perfect cell's, with its electrons exchanged at the valence band's top and no reservoir for its atoms. Its nearest atoms are in Å from its middle. An atom's moment is the spin in its share of the cell, which can be a neighbour's dangling bond's. A small v is a vacancy.", "notes_with_values_in_HSE06_unless_they_name_another_method": ["Some of these results are doubtful; see the notes after them."], "band_gap_eV": {"HSE06": 5.78, "PBE0": 6.54, "r2SCAN": 4.99}, "binding_energies": {"at_fixed_charge": [{"reaction": "Ge_Si(0) + Mg_Si(0) + h⁺ → Ge_Si–Mg_Si(+1)", "binding_eV": {"HSE06": 0.15}}, {"reaction": "Ge_Si(0) + Mg_Si(0) → Ge_Si–Mg_Si(0)", "binding_eV": {"HSE06": 0.11, "PBE0": 0.12}}, {"reaction": "Ge_Si(0) + Mg_Si(-1) → Ge_Si–Mg_Si(-1)", "binding_eV": {"HSE06": 0.0, "PBE0": 0.0, "r2SCAN": -0.02, "r2SCAN_in_the_large_cell": -0.02}}, {"reaction": "Ge_Si(0) + Mg_Si(-2) → Ge_Si–Mg_Si(-2)", "binding_eV": {"HSE06": -0.1, "PBE0": -0.11, "r2SCAN": -0.1, "r2SCAN_in_the_large_cell": -0.11}}, {"reaction": "Ge_Si(-2) + Mg_Si(-2) → Ge_Si–Mg_Si(-4)", "binding_eV": {"HSE06": -1.33, "PBE0": -1.33, "r2SCAN": -1.32, "r2SCAN_in_the_large_cell": -1.16}}], "by_fermi_level_in_HSE06": [{"fermi_level": "the valence band's top", "reaction": "Ge_Si(0) + Mg_Si(0) → Ge_Si–Mg_Si(+1) + e⁻", "binding_eV": {"HSE06": 0.15}}, {"fermi_level": "mid-gap", "reaction": "Ge_Si(0) + Mg_Si(-2) → Ge_Si–Mg_Si(-2)", "binding_eV": {"HSE06": -0.1}}, {"fermi_level": "the conduction band's bottom", "reaction": "Ge_Si(-2) + Mg_Si(-2) → Ge_Si–Mg_Si(-4)", "binding_eV": {"HSE06": -1.33}}], "between_neutral_defects_in_HSE06": {"binding_eV": {"HSE06": 0.11}, "with_their_carriers_in_the_crystal": []}, "further_apart_in_r2SCAN": {"charge": -2, "about": "Some pairings beyond nearest neighbours, on the nearest pair's kinds of site, each relaxed once at its spin, with no search. A negative energy means that it's bound more strongly.", "pairings": [{"sites_apart_Å": 3.89, "energy_above_the_nearest_pair_eV": {"r2SCAN": -0.2}}]}}, "stable_charges_in_HSE06": [1, 0, -1, -2, -4], "charge_transition_levels": [{"transition": "(+1/0)", "above_valence_band_eV": {"HSE06": 0.04, "PBE0": 0.4}, "below_conduction_band_in_HSE06_eV": 5.74}, {"transition": "(0/-1)", "above_valence_band_eV": {"HSE06": 0.66, "PBE0": 1.03}, "below_conduction_band_in_HSE06_eV": 5.12}, {"transition": "(-1/-2)", "above_valence_band_eV": {"HSE06": 1.51, "PBE0": 1.89, "r2SCAN": 1.0, "r2SCAN_in_the_large_cell": 1.01}, "below_conduction_band_in_HSE06_eV": 4.26}, {"transition": "(-2/-4)", "above_valence_band_eV": {"HSE06": 5.36, "PBE0": 5.74, "r2SCAN": 4.64, "r2SCAN_in_the_large_cell": 4.56}, "below_conduction_band_in_HSE06_eV": 0.42}], "levels_of_metastable_charges_between": [{"transition": "(-3/-4)", "above_valence_band_eV": {"HSE06": 4.25, "r2SCAN": 3.58}, "below_conduction_band_in_HSE06_eV": 1.52}], "parts_alone": {"Ge_Si": {"stable_charges_in_HSE06": [0, -2], "charge_transition_levels": [{"transition": "(0/-2)", "above_valence_band_eV": {"HSE06": 4.74, "PBE0": 5.13, "r2SCAN": 4.03, "r2SCAN_in_the_large_cell": 4.03}, "below_conduction_band_in_HSE06_eV": 1.03}], "levels_of_metastable_charges_between": [{"transition": "(0/-1)", "above_valence_band_eV": {"HSE06": 5.65, "r2SCAN": 4.94}, "below_conduction_band_in_HSE06_eV": 0.13}, {"transition": "(-1/-2)", "above_valence_band_eV": {"HSE06": 3.84, "r2SCAN": 3.12}, "below_conduction_band_in_HSE06_eV": 1.94}]}, "Mg_Si": {"stable_charges_in_HSE06": [0, -1, -2], "charge_transition_levels": [{"transition": "(0/-1)", "above_valence_band_eV": {"HSE06": 0.54, "PBE0": 0.91, "r2SCAN": 0.28, "r2SCAN_in_the_large_cell": 0.25}, "below_conduction_band_in_HSE06_eV": 5.24}, {"transition": "(-1/-2)", "above_valence_band_eV": {"HSE06": 1.41, "PBE0": 1.79, "r2SCAN": 0.91, "r2SCAN_in_the_large_cell": 0.92}, "below_conduction_band_in_HSE06_eV": 4.37}]}}, "states": [{"method": "HSE06", "charge": 2, "stable_for_fermi_levels_eV": null, "net_spin_μB": 0, "structure": "One Ge lies on a 4-fold site of Si, with 4 N at 1.77 to 1.83 Å. One Mg lies on a 4-fold site of Si, with 4 N at 1.93 to 1.97 Å. Those two atoms are 3.17 Å apart.", "energy_eV": {"HSE06": -4937.756}, "of_which_Kumagai_Oba_correction_eV": 0.549}, {"method": "HSE06", "charge": 1, "stable_for_fermi_levels_eV": [0.0, 0.04], "net_spin_μB": 1, "structure": "One Ge lies on a 4-fold site of Si, with 4 N at 1.79 to 1.93 Å. One Mg lies on a 4-fold site of Si, with 4 N at 1.90 to 2.05 Å. Those two atoms are 3.15 Å apart. Of the host's other atoms, these have drawn together: N–N from 2.91 to 1.56 Å. Its largest moments, in μB, are 0.69 on N.", "energy_eV": {"HSE06": -4939.269}, "of_which_Kumagai_Oba_correction_eV": 0.256, "nearest_atoms": ["Ge -1.55 0.26 0.05", "Mg 1.55 -0.26 -0.05", "N -1.58 1.30 1.52", "N -2.97 -0.84 -0.03", "N -1.42 1.20 -1.49", "N 2.47 -0.64 -1.67", "N 2.53 -0.60 1.55", "N -0.21 -0.93 0.75", "N 1.26 1.74 -0.04"], "next_state_found": {"method": "HSE06", "higher_by_eV": {"HSE06": 0.26}, "net_spin_μB": 3, "structure": "One Ge lies on a 4-fold site of Si, with 4 N at 1.80 to 1.84 Å. One Mg lies on a 4-fold site of Si, with 4 N at 1.90 to 2.00 Å. Those two atoms are 3.25 Å apart. Its largest moments, in μB, are 0.78 on N, 0.73 on N and 0.72 on N."}}, {"method": "HSE06", "charge": 0, "stable_for_fermi_levels_eV": [0.04, 0.66], "net_spin_μB": 0, "structure": "One Ge lies on a 4-fold site of Si, with 4 N at 1.79 to 1.93 Å. One Mg lies on a 4-fold site of Si, with 4 N at 1.91 to 2.10 Å. Those two atoms are 3.16 Å apart. Of the host's other atoms, these have drawn together: N–N from 2.91 to 1.57 Å.", "energy_eV": {"HSE06": -4939.234}, "of_which_Kumagai_Oba_correction_eV": 0, "nearest_atoms": ["Ge -1.56 0.23 0.04", "Mg 1.56 -0.23 -0.04", "N -1.66 1.25 1.51", "N -1.52 1.15 -1.52", "N -3.00 -0.89 -0.03", "N 2.39 -0.77 -1.68", "N 2.46 -0.72 1.58", "N -0.24 -0.98 0.74", "N 1.18 1.67 -0.04"], "next_state_found": {"method": "HSE06", "higher_by_eV": {"HSE06": 0.19}, "net_spin_μB": 2, "structure": "One Ge lies on a 4-fold site of Si, with 4 N at 1.81 to 1.83 Å. One Mg lies on a 4-fold site of Si, with 4 N at 1.91 to 2.01 Å. Those two atoms are 3.27 Å apart. Its largest moments, in μB, are 0.76 on N and 0.72 on N."}}, {"method": "HSE06", "charge": -1, "stable_for_fermi_levels_eV": [0.66, 1.51], "net_spin_μB": 1, "structure": "One Ge lies on a 4-fold site of Si, with 4 N at 1.81 to 1.82 Å. One Mg lies on a 4-fold site of Si, with 4 N at 1.92 to 2.00 Å. Those two atoms are 3.23 Å apart. Its largest moments, in μB, are 0.76 on N.", "energy_eV": {"HSE06": -4938.577}, "of_which_Kumagai_Oba_correction_eV": 0.158, "nearest_atoms": ["Ge -1.60 0.21 0.00", "Mg 1.60 -0.21 0.00", "N -1.60 1.17 -1.53", "N -1.60 1.17 1.53", "N -3.06 -0.88 0.00", "N -0.24 -1.00 0.00", "N 2.37 -0.77 1.66", "N 2.37 -0.77 -1.67", "N 1.18 1.67 0.00"], "next_state_found": {"method": "HSE06", "higher_by_eV": {"HSE06": 0.14}, "net_spin_μB": 1, "structure": "One Ge lies on a 4-fold site of Si, with 4 N at 1.75 to 1.84 Å. One Mg lies on a 4-fold site of Si, with 4 N at 1.92 to 2.01 Å. Those two atoms are 3.13 Å apart. Its largest moments, in μB, are 0.73 on N."}}, {"method": "HSE06", "charge": -2, "stable_for_fermi_levels_eV": [1.51, 5.36], "net_spin_μB": 0, "structure": "One Ge lies on a 4-fold site of Si, with 4 N at 1.75 to 1.84 Å. One Mg lies on a 4-fold site of Si, with 4 N at 1.94 Å. Those two atoms are 3.14 Å apart.", "energy_eV": {"HSE06": -4937.067}, "of_which_Kumagai_Oba_correction_eV": 0.747, "nearest_atoms": ["Ge 0.13 -1.39 -0.72", "Mg -0.13 1.39 0.72", "N 0.10 -0.53 0.80", "N 1.57 -2.52 -0.78", "N 0.10 -0.42 -2.28", "N -1.33 -2.51 -0.76", "N 1.70 2.03 0.71", "N -1.02 1.83 2.39", "N -1.02 1.81 -0.95"], "next_state_found": {"method": "HSE06", "higher_by_eV": {"HSE06": 0.03}, "net_spin_μB": 0, "structure": "One Mg lies on a 4-fold site of Si, with 4 N at 1.93 to 1.94 Å. One Ge lies on a 4-fold site of Si, with 4 N at 1.74 to 1.84 Å. Those two atoms are 3.08 Å apart."}}, {"method": "HSE06", "charge": -3, "stable_for_fermi_levels_eV": null, "net_spin_μB": 1, "structure": "One Ge lies on a 4-fold site of Si, with 4 N at 1.80 to 1.96 Å. One Mg lies on a 4-fold site of Si, with 4 N at 1.94 to 1.97 Å. Those two atoms are 3.14 Å apart. Its largest moments, in μB, are 0.34 on Ge, 0.17 on N and 0.16 on N.", "energy_eV": {"HSE06": -4930.604}, "of_which_Kumagai_Oba_correction_eV": 1.708}, {"method": "HSE06", "charge": -4, "stable_for_fermi_levels_eV": [5.36, 5.78], "net_spin_μB": 0, "structure": "One Ge lies between the sites, with 3 N at 1.92 to 2.03 Å. One Mg lies on a 4-fold site of Si, with 4 N at 1.95 to 1.96 Å. A 4-fold site of Si is empty, 1.64 Å from the Ge and 4.56 Å from the Mg. Those two atoms are 3.25 Å apart.", "energy_eV": {"HSE06": -4926.351}, "of_which_Kumagai_Oba_correction_eV": 3.141, "nearest_atoms": ["Ge -0.26 0.75 0.00", "Mg -0.82 -2.45 0.00", "N 2.78 2.41 0.00", "N 0.09 2.06 1.51", "N 0.08 2.06 -1.51", "N 1.41 -0.19 0.00", "N 0.07 -2.02 -1.68", "N 0.07 -2.02 1.68", "N -2.66 -1.79 0.00", "N -1.14 -4.39 0.00"]}, {"method": "HSE06", "charge": -5, "stable_for_fermi_levels_eV": null, "net_spin_μB": 1, "structure": "One Ge lies between the sites, with 2 N at 1.95 to 2.08 Å. One Mg lies on a 4-fold site of Si, with 4 N at 1.96 to 1.97 Å. A 4-fold site of Si is empty, 1.93 Å from the Ge and 4.58 Å from the Mg. Those two atoms are 3.04 Å apart. Its largest moments, in μB, are 0.53 on Ge.", "energy_eV": {"HSE06": -4919.251}, "of_which_Kumagai_Oba_correction_eV": 4.935}], "search": {"charges_tried": [-6, -5, -4, -3, -2, -1, 0, 1, 2, 3, 4], "r2SCAN_relaxations_in_the_small_cell": 631, "r2SCAN_relaxations_in_the_main_cell": 62, "HSE06_relaxations": 34}, "host_crystal": {"lattice": "relaxed in r²SCAN", "primitive_cell_Å": ["0.0000 0.0000 -2.9056", "3.8027 -6.5865 0.0000", "-7.6055 0.0000 0.0000"], "atoms_Å": ["Si -4.0126 -3.9121 -2.1792", "Si 0.2099 -2.6744 -0.7264", "Si 1.3817 -5.4311 -0.7264", "Si -5.1844 -1.1554 -2.1792", "Si -2.2112 -1.5190 -2.1792", "Si -1.5916 -5.0676 -0.7264", "N -3.8027 -2.1955 -2.1792", "N 0.0000 -4.3910 -0.7264", "N -2.4278 -4.6168 -2.1792", "N -1.3750 -1.9697 -0.7264", "N -4.8211 -4.4109 -0.7264", "N 1.0184 -2.1756 -2.1792", "N 1.4094 -6.3806 -2.1792", "N -5.2121 -0.2059 -0.7264"], "static_permittivity_in_r2SCAN_xx_yy_zz": [7.7, 7.7, 7.7], "supercells": {"small": {"atoms": 84, "nearest_image_Å": 9.6}, "main": {"atoms": 168, "nearest_image_Å": 13.2, "matrix": [[0, 2, 1], [0, 1, -1], [-4, -1, 0]], "k_point": [0.105, -0.188, -0.292]}, "large": {"atoms": 336, "nearest_image_Å": 16.3}}}, "notes_on_the_results": {"notes_with_values_in_HSE06_unless_they_name_another_method": ["Ge_Si–Mg_Si(+1) has more bonds between the host's anions than at -2, so its further holes may be held by the rearranged host as much as by the defect.", "Ge_Si–Mg_Si(-2) was, in r²SCAN, 0.17 eV lower with its parts further apart, which isn't counted.", "Ge_Si–Mg_Si(-4) has rearranged so that its parts' sites are 4.65 Å apart, against 2.91 Å for the nearest such sites, so its binding and levels aren't those of a plain pair on nearest sites.", "Ge_Si–Mg_Si(-4) has more electrons than such parts usually hold, near the conduction band, so some may be the host's own.", "Ge_Si–Mg_Si(-4) has a charge correction of 3.1 eV, so its energy is less sure."]}, "run_times": ["search of many r²SCAN relaxations, four at a time, in the small cell, 14 runs (84 atoms): 572 to 1,442 s each on 16 vCPUs (AMD EPYC).", "r²SCAN relaxation, in the main cell, 64 runs: 42 to 348 s each on 8 vCPUs (AMD EPYC, Intel Xeon).", "HSE06 band edges, in the primitive cell (14 atoms): 13 s on 32 vCPUs (AMD EPYC).", "r²SCAN band edges, in the primitive cell, 2 runs (14 atoms): 4 to 16 s each on 32 vCPUs (AMD EPYC).", "HSE06 relaxation, in the main cell, 35 runs: 5 to 357 s each on one H100.", "r²SCAN relaxation, in the large cell: 35 s on 32 vCPUs (AMD EPYC).", "r²SCAN relaxation, in the large cell, 5 runs: 5 to 9 s each on one H100.", "PBE0 relaxation, in the main cell, 6 runs: 5 to 10 s each on one H100.", "PBE0 band edges, in the primitive cell (14 atoms): 11 s on 32 vCPUs (AMD EPYC)."]}